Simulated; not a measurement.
{"formula": "Mn3Ir", "space_group": "Cmcm", "property": "relaxed structure and formation energy", "method": {"name": "r²SCAN", "program": "dft", "known_error": "On magnetic metals in our tests, it missed measured formation enthalpies by 0.08 eV per atom and volumes by 2% on average. Its competing phases and elements may have used any of our builds. Put on one zero, their energies agreed within 0.13 meV per atom in nine of ten, but about one magnetic run in fifty ended in another state."}, "notes": ["A learned potential took the relaxation's first steps, and DFT finished it. No distortion of lower symmetry was looked for, except any that an order of spins or orbitals brings, so the crystal may be unstable against one.", "In our tests the cohesive energies of 22 transition metals missed by 0.4 eV per atom on average, and a compound carries its elements' errors in proportion.", "The states at the Fermi level are averaged over about 0.1 eV.", "A label such as Mn1 counts that element's sites, in the structure's order.", "The formation energy is relative to antiferromagnetic δ-Mn (lower in r²SCAN than its usual form) and fcc Ir.", "r²SCAN can give a metal moments that are too large, or that the real one lacks, and can choose the wrong order.", "r²SCAN's large moments on Mn made several metals' volumes over 5% too large in our tests."], "caution": "Some of these results are doubtful; see the notes after them.", "values": {"formation_energy_eV_per_atom": -0.354, "energy_above_hull_meV_per_atom": 9, "cohesive_energy_eV_per_atom": 4.56, "band_gap_eV": 0.0, "states_at_fermi_level_per_eV_per_atom": 0.43, "unenhanced_sommerfeld_coefficient_mJ_per_K2_per_mol_of_atoms": 1.01, "density_g_per_cm3": 10.56, "volume_Å3_per_atom": 14.04, "magnetic_order": "ferrimagnetic", "kind_of_order_is_decided_in_this_method": true, "net_moment_μB_per_formula_unit": 3.89, "formation_energy_with_spin_orbit_eV_per_atom": -0.348, "band_gap_with_spin_orbit_eV": 0.0, "states_at_fermi_level_with_spin_orbit_per_eV_per_atom": 0.46, "dimensions_of_bonding": 3, "is_polar": false, "nearest_neighbours_Å": {"Mn–Mn": 2.63, "Mn–Ir": 2.68}, "neighbours": {"Mn1": "8 Mn at 2.69 Å and 4 Ir (2 at 2.74 and 2 at 2.77 Å) [cuboctahedron]", "Mn2": "8 Mn (2 at 2.63, 4 at 2.70 and 2 at 2.76 Å) and 4 Ir (2 at 2.72 and 2 at 2.74 Å) [anticuboctahedron]", "Mn3": "4 Ir (2 at 2.68 and 2 at 2.69 Å) and 8 Mn at 2.69 to 2.76 Å [cuboctahedron]", "Mn4": "8 Mn at 2.63 to 2.76 Å and 4 Ir (3 at 2.68 and 1 at 2.70 Å) [anticuboctahedron]", "Ir1": "12 Mn at 2.68 to 2.74 Å [cuboctahedron]", "Ir2": "12 Mn at 2.68 to 2.77 Å [anticuboctahedron]"}, "shortest_distances_of_other_pairs_Å": {"Ir–Ir": 3.7}, "lowest_mixture_of_other_formulas": [{"formula": "Mn5Ir", "space_group": "Cmmm", "share_of_atoms": 0.5, "formation_energy_eV_per_atom": -0.23, "structure_is_from": "Alexandria"}, {"formula": "Mn2Ir", "space_group": "Cmmm", "share_of_atoms": 0.5, "formation_energy_eV_per_atom": -0.42, "structure_is_from": "our own calculations"}], "energy_above_that_mixture_meV_per_atom": -29}, "measured": ["Measured on IrMn3 (L12 (AuCu3 type), Pm-3m): band gap 0 eV (metallic, no gap).", "Measured on IrMn3 (L12 (AuCu3 type), Pm-3m): density 11070 kg/m³."], "structure": {"cell": {"a": 5.482, "b": 9.271, "c": 8.839}, "sites": [["Mn", "4a", 0, 0, 0], ["Mn", "4c", 0, 0.3285, 0.25], ["Mn", "8d", 0.25, 0.25, 0], ["Mn", "8g", 0.2481, 0.571, 0.25], ["Ir", "4b", 0, 0.5, 0], ["Ir", "4c", 0, 0.8202, 0.25]], "relaxed_in": "r²SCAN", "before_relaxation": {"source": "a calculated one from the Alexandria database", "space_group": "P6_3/mmc", "cell": {"a": 5.175, "c": 8.37}, "sites": [["Mn", "6g", 0.5, 0, 0], ["Mn", "6h", 0.8296, 0.6592, 0.25], ["Ir", "2a", 0, 0, 0], ["Ir", "2c", "1/3", "2/3", 0.25]]}}, "notes_on_the_results": {"notes": ["The values with spin–orbit coupling rest on a further run, with no atom moved and the spins started along c. All the others leave it out. The coupling's change in the states at the Fermi level is only rough, above all near a band's edge, since its tetrahedra aren't corrected for the bands' curvature.", "The hull is built from a list of measured and predicted phases of these elements, in the same method. Most of those were relaxed by a learned potential and then loosely by DFT, which in a few left the potential's cell as it was. Where a further search of such a phase's structure and magnetic order ended lower and lowers the hull, that result counts.", "The crystal's relaxation began in space group P6_3/mmc with 16 atoms in the primitive cell, and didn't keep that symmetry.", "The crystal lies 9 meV per atom above another structure of this formula, one built by analogy with a form of Re₃Ir, in space group Pm-3m. That structure has a formation energy of −0.363 eV per atom and 13.9 Å³ per atom, and is listed with 4 atoms in its primitive cell. On its own mesh of k-points, that structure's gap is zero in r²SCAN.", "A non-collinear magnetic order, of which none was calculated, is likely to be lower."]}, "run_times": {"relaxation_and_ground_state": ["The learned potential PET-OMat, first guess at the structure, which DFT may not use (16 atoms): 10 s on 4 vCPUs (AMD EPYC).", "r²SCAN single point, 6 runs (16 atoms, spin-polarised): from 17 s (75 k-points) to 46 s (245 k-points, light settings) on 4 vCPUs (Intel Xeon), summing to 2.7 min.", "r²SCAN single point, 39 runs (spin-polarised): from 9 s (16 atoms, 245 k-points, light settings) to 64 s (32 atoms, 120 k-points, light settings) on 16 vCPUs, summing to 18 min.", "r²SCAN relaxation, 5 runs (spin-polarised): from 10 s (16 atoms, 245 k-points, 2 steps) to 84 s (32 atoms, 90 k-points, 7 steps) on 16 vCPUs, summing to 3.1 min.", "r²SCAN single point with band energies (16 atoms, 384 k-points, bands at 188 k-points, spin-polarised): 45 s on 16 vCPUs (AMD EPYC).", "r²SCAN single point with density of states (16 atoms, 108 k-points, 864-point k-mesh for the density of states, spin-polarised): 22 s on 16 vCPUs (Intel Xeon).", "r²SCAN+SOC single point with density of states (16 atoms, 108 k-points, 864-point k-mesh for the density of states): 70 s on 16 vCPUs (AMD EPYC).", "Together these used 6.3 vCPU-hours."]}}